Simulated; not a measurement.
{"formula": "MnGaRuO6", "space_group": "P4_2nm", "property": "relaxed structure and formation energy", "method": {"name": "r²SCAN+U (U = 1.7 eV on Mn)", "program": "dft", "known_error": "On oxides and halides with a U in our tests, it missed measured formation enthalpies by 0.03 eV per atom and volumes by 1% on average. Its competing phases and elements may have used any of our builds. Put on one zero, their energies agreed within 0.13 meV per atom in nine of ten, but about one magnetic run in fifty ended in another state."}, "notes": ["A learned potential took the relaxation's first steps, and DFT finished it. No distortion of lower symmetry was looked for, except any that an order of spins or orbitals brings, so the crystal may be unstable against one.", "The hull is built from a list of measured and predicted phases of these elements, in the same method. Most of those were relaxed by a learned potential and then loosely by DFT, which in a few left the potential's cell as it was.", "The energies of the metals with a U, and of O₂, F₂ and Cl₂, each have a shift that is fitted to measured formation enthalpies.", "A label such as O1 counts that element's sites, in the structure's order.", "Our list of phases has no other structure of this formula, so none was compared.", "The calculation leaves out spin–orbit coupling, which is strong on Ru, and can change or remove the moments, and with them the order and any gap.", "r²SCAN+U can choose the wrong magnetic order, or give one to a crystal that really has none."], "caution": "Some of these results are doubtful; see the notes after them.", "values": {"formation_energy_eV_per_atom": -1.65, "energy_above_hull_meV_per_atom": 9, "band_gap_eV": 0.0, "states_at_fermi_level_per_eV_per_atom": 0.08, "unenhanced_sommerfeld_coefficient_mJ_per_K2_per_mol_of_atoms": 0.19, "density_g_per_cm3": 5.96, "volume_Å3_per_atom": 9.97, "magnetic_order": "ferrimagnetic", "kind_of_order_is_decided_in_this_method": true, "net_moment_μB_per_formula_unit": 0.02, "dimensions_of_bonding": 3, "is_polar": true, "nearest_neighbours_Å": {"Mn–O": 1.88, "Ru–O": 1.93, "Ga–O": 1.94}, "neighbours": {"Mn": "6 O (2 at 1.88, 2 at 1.90 and 2 at 1.91 Å) [MnO₆ octahedron, angles 79 to 100°]", "Ga": "6 O (2 at 1.94 and 4 at 1.97 Å) [GaO₆ octahedron, angles 79 to 100°]", "Ru": "6 O (2 at 1.93, 2 at 1.94 and 2 at 1.96 Å) [RuO₆ octahedron, angles 77 to 100°]", "O1": "1 Mn at 1.90 Å, 1 Ru at 1.94 Å and 1 Ga at 1.97 Å", "O2": "1 Mn at 1.88 Å, 1 Ga at 1.94 Å and 1 Ru at 1.96 Å", "O3": "1 Mn at 1.91 Å, 1 Ru at 1.93 Å and 1 Ga at 1.97 Å"}, "shortest_distances_of_other_pairs_Å": {"Mn–Ga": 2.93, "Ga–Ru": 2.95, "Mn–Ru": 2.98}, "lowest_mixture_of_other_formulas": [{"formula": "Mn2RuO6", "space_group": "P4_2/mnm", "share_of_atoms": 0.5, "formation_energy_eV_per_atom": -1.667, "structure_is_from": "our own calculations"}, {"formula": "Ga2O3", "space_group": "C2/m", "share_of_atoms": 0.278, "formation_energy_eV_per_atom": -2.176, "structure_is_from": "the Materials Project"}, {"formula": "Ru2O5", "space_group": "C2/c", "share_of_atoms": 0.194, "formation_energy_eV_per_atom": -1.136, "structure_is_from": "Alexandria"}, {"formula": "O2", "share_of_atoms": 0.028}], "energy_above_that_mixture_meV_per_atom": 9}, "structure": {"cell": {"a": 4.499, "c": 8.863}, "sites": [["Mn", "2a", 0, 0, 0], ["Ga", "2a", 0, 0, 0.3307], ["Ru", "2a", 0, 0, 0.664], ["O", "4c", 0.1902, 0.1902, 0.8351], ["O", "4c", 0.1928, 0.1928, 0.1614], ["O", "4c", 0.2003, 0.2003, 0.5001]], "relaxed_in": "r²SCAN+U (U = 1.7 eV on Mn)", "before_relaxation": {"source": "a calculated one from the Alexandria database", "space_group": "P4_2nm", "cell": {"a": 4.556, "c": 9.052}, "sites": [["Mn", "2a", 0, 0, 0], ["Ga", "2a", 0, 0, 0.3324], ["Ru", "2a", 0, 0, 0.6659], ["O", "4c", 0.1911, 0.1911, 0.8353], ["O", "4c", 0.1969, 0.1969, 0.1639], ["O", "4c", 0.1965, 0.1965, 0.501]]}}, "notes_on_the_results": {"notes": ["The states at the Fermi level are averaged over about 0.1 eV. Its bands overlap so little that this average may be what gives it most of them, so they and the Sommerfeld coefficient are only rough.", "Through its 6 O, Mn shares edges with 1 Ga and 1 Ru, and corners with 4 Ga and 4 Ru. Through its 6 O, Ga shares edges with 1 Mn and 1 Ru, and corners with 4 Mn and 4 Ru. Through its 6 O, Ru shares edges with 1 Mn and 1 Ga, and corners with 4 Mn and 4 Ga.", "The formation energy is relative to Mn's fitted energy, α-Ga, hcp Ru and O₂'s fitted energy.", "Occupations of the d shells' natural orbitals, out of 1 for each spin, with U = 1.7 eV on Mn: Mn, majority 0.99 × 2, 0.98, 0.49, 0.46 and minority 0.32 × 2, 0.16, 0.15, 0.08.", "The electrons with a U may settle in several states, and this is the lowest that a search found in this cell.", "It has no gap, as the valence and conduction bands overlap, by at least 0.12 eV.", "The crystal comes out as a metal with its U, which suits insulators: a U favours moments, and an order of charges or orbitals that would open a gap can be missed."]}, "run_times": {"relaxation_and_ground_state": ["The learned potential PET-OMat, first guess at the structure, which DFT may not use (18 atoms): 9 s on 4 vCPUs (AMD EPYC).", "r²SCAN+U single point, 27 runs (18 atoms): from 12 s (36 k-points, spin-polarised, light settings) to 45 s (192 k-points, spin-polarised) on 4 vCPUs (AMD EPYC), summing to 11 min.", "r²SCAN+U single point, 12 runs (spin-polarised): from 13 s (36 atoms, 75 k-points, light settings) to 23 s (18 atoms, 486 k-points) on 16 vCPUs (AMD EPYC), summing to 3.6 min.", "r²SCAN+U search for the lowest filling of the orbitals, 2 runs (18 atoms, 18 k-points, spin-polarised, light settings): 19 to 36 s each on 4 vCPUs (AMD EPYC).", "r²SCAN+U relaxation, 3 runs (spin-polarised, 6 steps): from 12 s (18 atoms, 100 k-points) to 49 s (36 atoms, 147 k-points) on 16 vCPUs (AMD EPYC), summing to 88 s.", "r²SCAN+U single point with band energies, 4 runs (18 atoms, 486 k-points, spin-polarised): from 22 s (bands at 3 k-points) to 82 s (bands at 369 k-points) on 16 vCPUs (AMD EPYC), summing to 2.7 min.", "Together these used 2.9 vCPU-hours."]}}